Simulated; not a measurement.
{"formula": "Ag9InAl2", "space_group": "P4/mmm", "property": "electric field gradients and quadrupole couplings", "method": {"name": "r²SCAN", "program": "dft", "known_error": "In our tests on 74 crystals, 83 quadrupole couplings of various elements lay typically 10% from the measured ones, and within 25% four times in five, though small ones can be far off."}, "notes": ["The gradients are for atoms at rest. Vzz is the tensor's principal value of largest size. A coupling is the size of eQVzz/h, for the isotope's tabulated quadrupole moment Q (Stone, IAEA, INDC(NDS)-0833, 2021). A site's number counts its element's sites in the structure's order.", "Spin–orbit coupling is left out, which can move the gradients at and beside In. In our tests it moved some heavy elements' by next to nothing, and Bi's in Bi₂Se₃ by over half."], "caution": "Some of these results are doubtful; see the notes after them.", "values": {"sites": {"Ag1": {"Vzz_1e21_V_per_m2": -2.75, "asymmetry": 0.0}, "Ag2": {"Vzz_1e21_V_per_m2": -3.73, "asymmetry": 0.19}, "Ag3": {"Vzz_1e21_V_per_m2": -2.68, "asymmetry": 0.0}, "Ag4": {"Vzz_1e21_V_per_m2": -3.4, "asymmetry": 0.03}, "In": {"Vzz_1e21_V_per_m2": null}, "Al": {"Vzz_1e21_V_per_m2": 0.11, "asymmetry": 0.0, "Vzz_axis": "along c", "isotope": "27Al", "quadrupole_coupling_size_MHz": 0.386, "highest_NQR_line_MHz": 0.116}}}, "structure": {"cell": {"a": 4.116, "c": 12.183}, "sites": [["Ag", "1a", 0, 0, 0], ["Ag", "2e", 0, 0.5, 0.5], ["Ag", "2g", 0, 0, 0.338], ["Ag", "4i", 0, 0.5, 0.1761], ["In", "1c", 0.5, 0.5, 0], ["Al", "2h", 0.5, 0.5, 0.3375]], "relaxed_in": "r²SCAN", "starting_structure": "a calculated one from the Alexandria database"}, "ground_state": {"method": "r²SCAN", "program": "dft", "energy_above_hull_meV_per_atom": 36, "magnetic_order": "none"}, "notes_on_the_results": {"notes": ["In 10²¹ V/m², Vzz comes out as +1.1 (asymmetry 0.00) at In. That isn't given as a value, since it changes much with the k-points.", "At Al, a coarser mesh of k-points changes the gradient by 17%.", "By Löwdin's projections, Al's p orbital along the axis of Vzz holds 0.87 electrons, and the two across it 0.90 each on average. These counts move charge from anions to cations, so they compare only between sites with like neighbours, and to about 0.03 electron. In our tests an imbalance of under 0.2 electron followed the gradient poorly.", "At Ag1, Ag2, Ag3 and Ag4, a coarser mesh of k-points may change the gradient by up to a quarter, or by 0.04 × 10²¹ V/m² where it is small."]}, "run_times": {"this_property": ["r²SCAN single point with electric field gradients (12 atoms, 968 k-points): 18 s on 16 vCPUs (Intel Xeon).", "r²SCAN single point with electric field gradients (12 atoms, 432 k-points): 34 s on 4 vCPUs (Intel Xeon).", "r²SCAN single point (12 atoms, 432 k-points): 49 s on 4 vCPUs (Intel Xeon).", "Together these used 10 vCPU-minutes."]}}